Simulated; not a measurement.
{"material": "amorphous Sb₁₅Te₇₅Se₁₀", "family": "selector and phase-change alloys", "design": {"base": "Te", "second": "Sb", "second_percent": 15, "third": "Se", "third_percent": 10, "fourth": null, "fourth_percent": 0}, "nominal_atomic_percent": {"Sb": 15.0, "Se": 10.0, "Te": 75.0}, "method": "One cell of this glass, which learned potentials quenched from the melt and DFT then relaxed. One cell's values scatter about the glass's. The melts were cooled under a load, which was chosen to bring six trial glasses near their measured densities. So fast a quench leaves more disorder than a real glass has, and the composition may really crystallise or unmix. VASP then calculated the cells in r²SCAN+rVV10 at one k-point, without spin. A cell counts as relaxed if no force is over 0.15 eV/Å. A learned potential proposes how the ions follow a strain or a field, and directions in which it slides are pinned. That can leave one cell's modulus a fifth too high. The moduli are Voigt's averages, an upper bound. Neighbours are counted within 0.4 Å of the sum of their covalent radii but not across four-membered rings, and their means are over the atoms. The mean bond length averages each kind of bond's median. The formation energy is from the elements' crystals and molecules, whose runs had their own cutoff and k-meshes, with no correction. The electrons' responses are plain r²SCAN's. The spectrum is of independent electrons on a finer mesh, with the empty bands raised by HSE06's shift. Tauc's line is fitted where α is 100,000 to 400,000 per cm. The index is at 1550 nm, from that spectrum alone. The index leaves out the defects' absorption, below the Tauc gap or under 0.25 eV in r²SCAN. A nearly gapless cell's index can be a fifth from the others'.", "check_against_measurements": {"summary": "Against measurements on chalcogenide films and glasses, this method's mean error, and its root-mean-square error in a change, were: density 3% low and 4% (32 cases, and 1 with no value); Young's modulus 14% low and 20% (32 cases); index 7% high and 11% (18 cases); dielectric constant κ 4% high and 24% (8 cases, and 2 with no value); Tauc gap 22% low and 29% (27 cases). Over amorphous materials of all sorts, they were 1% high and 2% for 50 bond lengths, and 1% high and 13% for 53 coordination numbers. Between like materials the Tauc gap did no better than predicting no change. There were too few cases to judge dielectric constant κ. No formation energy or thermal conductivity was compared.", "properties": {"density": {"bar": "met", "least_change_taken_as_resolved": "10%"}, "Young's modulus": {"bar": "missed, with an error in a change of 20%, against a bar of 13% and 44% for predicting no change", "least_change_taken_as_resolved": "22%"}, "refractive index": {"bar": "missed, with an error in a change of 11%, against a bar of 3.5% and 22% for predicting no change", "least_change_taken_as_resolved": "13%"}, "mean bond length": {"bar": "missed, with an error in a change of 2.7% among films, against a bar of 2% and 22% for predicting no change", "least_change_taken_as_resolved": "4%"}, "mean coordination number": {"bar": "missed, with an error in a change of 13% (15% among films), against a bar of 10% and 69% for predicting no change", "least_change_taken_as_resolved": "17%"}}, "failed": {"Tauc gap, between like materials": "an error in a change of 29%, against a bar of 9% and 24% for predicting no change"}}, "atoms_in_the_cell": {"Sb": 14, "Se": 10, "Te": 73}, "density_g_per_cm3": 5.758, "youngs_modulus_gpa": 20.289, "mean_coordination": 2.536, "mean_bond_length_angstrom": 2.837, "formation_energy_ev_per_atom": 0.057, "bulk_modulus_gpa": 19.54, "shear_modulus_gpa": 7.645, "failures": [], "structure_from_the_learned_potential": {"cubic_cell_side_angstrom": 14.852, "positions_angstrom": {"Sb": [[1.14, 0.878, 12.812], [14.475, 4.434, 13.243], [5.519, 9.856, 8.28], [1.846, 9.085, 4.651], [3.689, 11.775, 0.451], [7.764, 2.455, 4.296], [10.934, 6.113, 10.655], [6.836, 8.848, 13.333], [5.098, 14.288, 4.02], [2.558, 12.356, 6.584], [11.942, 2.331, 11.143], [10.556, 8.113, 1.098], [14.744, 11.116, 9.405], [9.145, 11.337, 1.218]], "Se": [[2.951, 10.212, 8.082], [10.219, 13.691, 1.312], [7.421, 11.575, 3.209], [1.797, 3.399, 12.385], [11.169, 4.641, 8.501], [13.232, 1.7, 13.338], [1.819, 8.81, 2.076], [13.48, 4.407, 10.782], [9.729, 8.153, 13.448], [14.648, 11.086, 6.857]], "Te": [[3.689, 5.445, 2.046], [7.36, 12.921, 7.408], [2.822, 9.696, 11.78], [7.45, 5.991, 1.361], [0.805, 12.249, 0.657], [10.722, 1.534, 4.558], [10.36, 2.289, 1.429], [8.585, 9.709, 4.74], [11.941, 5.701, 0.597], [9.68, 0.161, 13.146], [1.525, 0.993, 0.88], [4.502, 3.48, 0.124], [14.117, 1.59, 4.317], [12.213, 10.73, 3.484], [5.744, 8.107, 4.885], [7.229, 5.777, 4.293], [10.433, 7.832, 6.382], [7.052, 11.962, 14.257], [11.16, 4.532, 3.007], [3.757, 12.382, 12.474], [4.767, 4.945, 12.666], [1.083, 4.613, 1.832], [13.538, 8.542, 12.464], [12.443, 13.122, 9.512], [10.577, 11.656, 5.694], [11.02, 0.899, 7.278], [3.314, 2.598, 6.137], [0.95, 6.938, 12.528], [8.57, 0.244, 10.624], [4.019, 8.674, 14.109], [12.604, 13.319, 2.437], [2.994, 5.509, 9.118], [8.874, 7.936, 9.652], [0.388, 12.485, 12.589], [7.539, 2.335, 7.13], [6.891, 6.065, 9.35], [11.053, 10.761, 13.002], [7.955, 14.44, 4.079], [7.29, 0.034, 14.625], [12.06, 7.445, 4.146], [12.553, 13.208, 12.792], [4.848, 2.241, 3.655], [8.939, 11.536, 11.327], [1.899, 13.512, 9.354], [7.178, 2.604, 10.97], [6.095, 12.169, 9.8], [1.694, 0.108, 4.327], [3.287, 6.679, 5.099], [6.596, 8.723, 1.317], [4.09, 10.859, 4.368], [14.598, 0.368, 9.651], [1.935, 2.906, 8.809], [14.324, 3.119, 7.473], [12.749, 13.583, 6.675], [12.925, 9.696, 0.713], [0.564, 12.503, 3.623], [4.321, 14.521, 1.004], [4.152, 0.625, 12.76], [4.915, 7.96, 10.323], [0.001, 4.87, 5.445], [4.757, 1.342, 10.127], [9.872, 3.895, 12.261], [14.393, 7.362, 6.588], [4.912, 14.284, 6.954], [7.315, 6.003, 13.151], [10.142, 11.178, 8.791], [7.631, 2.833, 0.924], [9.407, 5.231, 6.675], [14.618, 7.274, 1.603], [12.852, 8.65, 9.715], [0.583, 7.066, 9.251], [13.634, 1.572, 1.546], [5.423, 4.149, 7.239]]}}, "structure_relaxed_by_dft": {"cubic_cell_side_angstrom": 15.045, "positions_angstrom": {"Sb": [[1.179, 1.116, 13.128], [14.272, 4.548, 13.196], [5.509, 10.068, 8.528], [1.905, 9.386, 4.648], [4.276, 11.833, 0.239], [7.77, 2.888, 4.415], [11.203, 6.291, 10.651], [7.119, 8.9, 13.62], [4.949, 14.239, 4.341], [2.477, 12.618, 6.902], [12.015, 2.338, 11.187], [10.644, 8.049, 1.083], [14.735, 11.347, 9.516], [9.356, 11.526, 1.01]], "Se": [[2.939, 10.408, 8.252], [10.272, 13.847, 1.461], [7.454, 11.623, 2.954], [1.658, 3.695, 12.991], [11.565, 5.013, 8.378], [13.199, 2.027, 13.499], [1.87, 8.851, 2.093], [13.702, 4.281, 10.664], [9.98, 8.241, 13.675], [14.826, 11.389, 6.975]], "Te": [[3.855, 5.467, 2.033], [7.648, 12.913, 7.645], [2.81, 9.721, 12.207], [7.53, 5.847, 1.351], [1.127, 11.246, 0.291], [10.442, 1.364, 4.637], [10.39, 2.253, 1.339], [8.81, 9.788, 4.716], [12.159, 5.63, 0.872], [9.738, 0.132, 13.412], [1.531, 0.611, 0.972], [4.514, 3.449, 0.166], [14.302, 1.802, 4.216], [12.61, 10.894, 3.495], [5.75, 8.349, 5.126], [7.402, 5.89, 4.364], [10.392, 8.086, 6.618], [7.265, 12.194, 14.147], [11.28, 4.113, 3.204], [3.806, 12.404, 12.534], [4.805, 5.051, 12.943], [1.248, 4.658, 2.202], [13.622, 9.038, 12.562], [12.528, 13.399, 9.532], [10.74, 11.848, 5.618], [11.1, 0.997, 7.326], [3.374, 2.542, 6.31], [0.782, 7.108, 12.275], [8.681, 0.283, 10.828], [4.335, 8.803, 14.502], [12.929, 13.418, 2.253], [2.976, 5.557, 9.326], [9.014, 7.981, 9.888], [0.511, 12.868, 13.092], [7.606, 2.508, 7.255], [6.915, 6.258, 9.424], [11.363, 11.111, 13.215], [7.752, 13.985, 4.023], [7.239, 15.04, 14.766], [12.198, 7.549, 4.524], [12.806, 13.566, 13.169], [4.951, 2.058, 3.879], [9.24, 11.668, 11.403], [1.937, 13.811, 9.537], [7.22, 2.636, 11.066], [6.299, 12.343, 10.059], [1.436, 0.122, 4.655], [3.333, 6.941, 5.231], [6.837, 8.756, 1.403], [4.344, 10.862, 4.331], [14.775, 0.38, 9.734], [1.869, 2.969, 8.985], [14.542, 3.219, 7.438], [12.839, 13.868, 6.69], [13.094, 9.601, 0.822], [0.802, 12.951, 2.825], [4.397, 14.635, 1.022], [4.084, 0.752, 12.927], [4.975, 8.119, 10.572], [0.263, 5.004, 5.439], [4.662, 1.592, 10.343], [9.974, 4.104, 12.081], [14.467, 7.561, 6.132], [5.051, 14.219, 7.21], [7.38, 5.971, 13.392], [10.212, 11.465, 8.717], [7.616, 2.864, 1.04], [9.517, 5.387, 6.874], [14.788, 7.172, 1.611], [12.949, 9.036, 9.847], [0.689, 7.158, 9.486], [13.842, 1.414, 1.467], [5.425, 4.216, 7.363]]}}, "run_times": ["melt and quench on a learned NEP in LAMMPS, and an anneal on PET-MAD-S 1.6, 6 runs (97 to 103 atoms): 708 to 1,004 s each on 4 vCPUs (AMD EPYC, Intel Xeon).", "r²SCAN+rVV10 relaxation in VASP, 6 runs (97 to 103 atoms): 2,183 to 3,243 s each on 16 vCPUs (AMD EPYC, Intel Xeon).", "a step, with no result, 4 runs: 116 to 9,768 s each on 16 vCPUs (AMD EPYC).", "r²SCAN+rVV10 elastic constants in VASP, 6 runs (97 to 103 atoms): 1,267 to 1,815 s each on 16 vCPUs (AMD EPYC).", "HSE06 levels in VASP, 4 runs (97 to 103 atoms): 255 to 347 s each on 16 vCPUs (AMD EPYC).", "r²SCAN optical spectrum in VASP, 4 runs (97 to 103 atoms): 712 to 1,026 s each on 16 vCPUs (AMD EPYC)."]}